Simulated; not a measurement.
{"formula": "Y4PtTeS2", "space_group": "P2/m", "property": "Bader charges", "method": {"name": "r²SCAN, with Bader's analysis of the density", "program": "our DFT code", "known_error": "In our tests on over 100 crystals, our DFT code's and VASP's mean charges of an element differed by 0.01 e in the median, and by about 0.3 e at most, in perchlorates, where our DFT code's match a calculation with all the electrons."}, "notes": ["Sites are numbered by element in the order of the structure's list, and are given only where an element's atoms differ by 0.05 e or more.", "A Bader charge is not an oxidation state: in a salt it's usually smaller, and in an alloy it also counts how the atoms share the space.", "Our own script averages the atoms' charges, and gives any maximum of the density on a bond between two like atoms of a non-metal or metalloid to those atoms.", "Electrons between the atoms, as in an electride, count as an atom's unless the density has a maximum there.", "The values leave out spin–orbit coupling."], "structure": {"cell": {"a": 7.127, "b": 4.001, "c": 7.156, "beta": 108.73}, "sites": [["Y", "2m", 0.2243, 0, 0.7267], ["Y", "2n", 0.231, 0.5, 0.251], ["Pt", "1a", 0, 0, 0], ["Te", "1e", 0.5, 0.5, 0], ["S", "1f", 0, 0.5, 0.5], ["S", "1g", 0.5, 0, 0.5]], "relaxed_in": "r²SCAN", "starting_structure": "a calculated one from the Alexandria database"}, "values": {"mean_charges_e": {"Y": 1.76, "Pt": -2.28, "Te": -1.47, "S": -1.64}, "charges_of_unlike_sites_e": {"S1": -1.72, "S2": -1.56}, "mean_basin_volumes_Å3": {"Y": 15.7, "Pt": 35.2, "Te": 37.5, "S": 28.8}}, "ground_state": {"method": "r²SCAN", "program": "our DFT code", "energy_above_hull_meV_per_atom": 83, "magnetic_order": "none"}, "run_times": {"this_property": ["Our DFT code, r²SCAN single point with Bader charges (8 atoms, 420 k-points): 13 s on 16 vCPUs (Intel Xeon)."]}}